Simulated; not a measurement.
{"series": "exchange with a surface group, as the face changes (reaction: AlCl₃(g) + H* → AlCl₂* + HCl(g); crystal: GaN; cover of the other sites: H)", "what_changes": "the face", "about": "These values are gathered from the members' own records, and the series may have further members that aren't given here. A pair of members is compared in the methods that have both. The methods disagree on it if two put it in opposite orders, each by more than any stated margin, and it's otherwise too close to tell if one is within that margin. Signs are counted likewise. A percentage is null where the mean size is within the margin. Agreement between methods doesn't show that they're right.", "quantities": [{"quantity": "the largest rise on the whole way from the reactants to the products, any desorption included, in eV", "methods_and_checks": ["Plane-wave PAW DFT on slabs in the DFT code, with no zero-point terms. A learned potential proposed the structures, r²SCAN+rVV10 converged them, and any other method is a single point on those. This sort of step hasn't been checked against measurements. Where 17 of our saddles' energies from the gas were set against experiments, mostly for small molecules on silicon and metals, r²SCAN+rVV10 was off by 0.38 eV on average (70% of their mean size), and too low in 16. On the same structures the error was 0.30 eV (55%) in rev-vdW-DF2, 0.28 eV (51%) in RPBE. RPBE has no dispersion term, so can put a state that dispersion binds, as it does a large adsorbed molecule, far too high. The methods' agreement is therefore also counted without it."], "members": [{"member": "(000-1), at a surface N atom, with one top atom in four uncovered", "note": "No path was found."}, {"member": "(0001), at a surface Ga atom, with one top atom in four uncovered", "note": "Its own record lists a doubt. Its barrier is out of a deeper well, in which a ligand has passed to the surface.", "r²SCAN+rVV10": 2.07, "HSE06-D3(BJ)": 1.99, "rev-vdW-DF2": 1.77, "RPBE": 1.23, "ωB97M-V": 2.03}, {"member": "(0001)-2×2 with N adatoms, at a surface N adatom", "note": "No saddle was found. Its own record lists a doubt.", "r²SCAN+rVV10": 3.8, "HSE06-D3(BJ)": 3.85, "rev-vdW-DF2": 3.34, "RPBE": 2.7, "ωB97M-V": 3.96}], "agreement": {"margin": 0.03, "all methods but RPBE": {"on_each_member's_sign": {"agree": 2, "disagree": 0}, "on_each_pair's_order": {"agree": 1, "disagree": 0}}, "all methods": {"on_each_member's_sign": {"agree": 2, "disagree": 0}, "on_each_pair's_order": {"agree": 1, "disagree": 0}}, "HSE06-D3(BJ) against r²SCAN+rVV10": {"on_each_member's_sign": {"agree": 2, "disagree": 0}, "on_each_pair's_order": {"agree": 1, "disagree": 0}, "mean_difference": -0.015, "mean_absolute_difference_as_percent_of_the_mean_size": 2.2, "mean_absolute_difference_in_changes_between_members_as_percent_of_their_mean_size": 7.5}, "rev-vdW-DF2 against r²SCAN+rVV10": {"on_each_member's_sign": {"agree": 2, "disagree": 0}, "on_each_pair's_order": {"agree": 1, "disagree": 0}, "mean_difference": -0.38, "mean_absolute_difference_as_percent_of_the_mean_size": 12.9, "mean_absolute_difference_in_changes_between_members_as_percent_of_their_mean_size": 9.2}, "ωB97M-V against r²SCAN+rVV10": {"on_each_member's_sign": {"agree": 2, "disagree": 0}, "on_each_pair's_order": {"agree": 1, "disagree": 0}, "mean_difference": 0.06, "mean_absolute_difference_as_percent_of_the_mean_size": 3.4, "mean_absolute_difference_in_changes_between_members_as_percent_of_their_mean_size": 11.6}, "RPBE against r²SCAN+rVV10": {"on_each_member's_sign": {"agree": 2, "disagree": 0}, "on_each_pair's_order": {"agree": 1, "disagree": 0}, "mean_difference": -0.97, "mean_absolute_difference_as_percent_of_the_mean_size": 33.0, "mean_absolute_difference_in_changes_between_members_as_percent_of_their_mean_size": 15.0}}}, {"quantity": "the adsorption energy, in eV", "methods_and_checks": ["Plane-wave PAW DFT on slabs in the DFT code, with no zero-point terms. A learned potential proposed the structures, r²SCAN+rVV10 converged them, and any other method is a single point on those. This sort of step hasn't been checked against measurements. Where 17 of our saddles' energies from the gas were set against experiments, mostly for small molecules on silicon and metals, r²SCAN+rVV10 was off by 0.38 eV on average (70% of their mean size), and too low in 16. On the same structures the error was 0.30 eV (55%) in rev-vdW-DF2, 0.28 eV (51%) in RPBE. RPBE has no dispersion term, so can put a state that dispersion binds, as it does a large adsorbed molecule, far too high. The methods' agreement is therefore also counted without it."], "members": [{"member": "(000-1), at a surface N atom, with one top atom in four uncovered", "r²SCAN+rVV10": -3.53, "HSE06-D3(BJ)": -3.85, "rev-vdW-DF2": -3.25, "RPBE": -2.18, "ωB97M-V": -3.63}, {"member": "(0001), at a surface Ga atom, with one top atom in four uncovered", "note": "Its own record lists a doubt. Its barrier is out of a deeper well, in which a ligand has passed to the surface.", "r²SCAN+rVV10": -1.65, "HSE06-D3(BJ)": -1.84, "rev-vdW-DF2": -1.44, "RPBE": -0.57, "ωB97M-V": -1.65}, {"member": "(0001)-2×2 with N adatoms, at a surface N adatom", "note": "Its own record lists a doubt. In its adsorbed state a bond of the surface's own has already changed.", "r²SCAN+rVV10": -3.5, "HSE06-D3(BJ)": -3.77, "rev-vdW-DF2": -3.01, "RPBE": -1.97, "ωB97M-V": -3.68}], "agreement": {"margin": 0.03, "all methods but RPBE": {"on_each_member's_sign": {"agree": 3, "disagree": 0}, "on_each_pair's_order": {"agree": 2, "disagree": 1}}, "all methods": {"on_each_member's_sign": {"agree": 3, "disagree": 0}, "on_each_pair's_order": {"agree": 2, "disagree": 1}}, "HSE06-D3(BJ) against r²SCAN+rVV10": {"on_each_member's_sign": {"agree": 3, "disagree": 0}, "on_each_pair's_order": {"agree": 2, "disagree": 0, "too_close_to_tell": 1}, "mean_difference": -0.26, "mean_absolute_difference_as_percent_of_the_mean_size": 9.0, "mean_absolute_difference_in_changes_between_members_as_percent_of_their_mean_size": 6.9}, "rev-vdW-DF2 against r²SCAN+rVV10": {"on_each_member's_sign": {"agree": 3, "disagree": 0}, "on_each_pair's_order": {"agree": 2, "disagree": 0, "too_close_to_tell": 1}, "mean_difference": 0.327, "mean_absolute_difference_as_percent_of_the_mean_size": 11.3, "mean_absolute_difference_in_changes_between_members_as_percent_of_their_mean_size": 14.9}, "ωB97M-V against r²SCAN+rVV10": {"on_each_member's_sign": {"agree": 3, "disagree": 0}, "on_each_pair's_order": {"agree": 2, "disagree": 0, "too_close_to_tell": 1}, "mean_difference": -0.0933, "mean_absolute_difference_as_percent_of_the_mean_size": 3.2, "mean_absolute_difference_in_changes_between_members_as_percent_of_their_mean_size": 9.6}, "RPBE against r²SCAN+rVV10": {"on_each_member's_sign": {"agree": 3, "disagree": 0}, "on_each_pair's_order": {"agree": 2, "disagree": 0, "too_close_to_tell": 1}, "mean_difference": 1.32, "mean_absolute_difference_as_percent_of_the_mean_size": 45.6, "mean_absolute_difference_in_changes_between_members_as_percent_of_their_mean_size": 23.9}}}, {"quantity": "the reaction energy, in eV", "methods_and_checks": ["Plane-wave PAW DFT on slabs in the DFT code, with no zero-point terms. A learned potential proposed the structures, r²SCAN+rVV10 converged them, and any other method is a single point on those. This sort of step hasn't been checked against measurements. Where 17 of our saddles' energies from the gas were set against experiments, mostly for small molecules on silicon and metals, r²SCAN+rVV10 was off by 0.38 eV on average (70% of their mean size), and too low in 16. On the same structures the error was 0.30 eV (55%) in rev-vdW-DF2, 0.28 eV (51%) in RPBE. RPBE has no dispersion term, so can put a state that dispersion binds, as it does a large adsorbed molecule, far too high. The methods' agreement is therefore also counted without it."], "members": [{"member": "(000-1), at a surface N atom, with one top atom in four uncovered", "r²SCAN+rVV10": -0.49, "HSE06-D3(BJ)": -0.76, "rev-vdW-DF2": -0.47, "RPBE": 0.09, "ωB97M-V": -0.55}, {"member": "(0001), at a surface Ga atom, with one top atom in four uncovered", "note": "Its own record lists a doubt. Its barrier is out of a deeper well, in which a ligand has passed to the surface.", "r²SCAN+rVV10": 0.03, "HSE06-D3(BJ)": -0.27, "rev-vdW-DF2": 0.04, "RPBE": 0.6, "ωB97M-V": 0.02}, {"member": "(0001)-2×2 with N adatoms, at a surface N adatom", "note": "Its own record lists a doubt.", "r²SCAN+rVV10": 0.3, "HSE06-D3(BJ)": 0.08, "rev-vdW-DF2": 0.33, "RPBE": 0.73, "ωB97M-V": 0.28}], "agreement": {"margin": 0.03, "all methods but RPBE": {"on_each_member's_sign": {"agree": 2, "disagree": 1}, "on_each_pair's_order": {"agree": 3, "disagree": 0}}, "all methods": {"on_each_member's_sign": {"agree": 1, "disagree": 2}, "on_each_pair's_order": {"agree": 3, "disagree": 0}}, "HSE06-D3(BJ) against r²SCAN+rVV10": {"on_each_member's_sign": {"agree": 2, "disagree": 0, "too_close_to_tell": 1}, "on_each_pair's_order": {"agree": 3, "disagree": 0}, "mean_difference": -0.263, "mean_absolute_difference_as_percent_of_the_mean_size": 96.3, "mean_absolute_difference_in_changes_between_members_as_percent_of_their_mean_size": 10.1}, "rev-vdW-DF2 against r²SCAN+rVV10": {"on_each_member's_sign": {"agree": 2, "disagree": 0, "too_close_to_tell": 1}, "on_each_pair's_order": {"agree": 3, "disagree": 0}, "mean_difference": 0.02, "mean_absolute_difference_as_percent_of_the_mean_size": 7.3, "mean_absolute_difference_in_changes_between_members_as_percent_of_their_mean_size": 2.5}, "ωB97M-V against r²SCAN+rVV10": {"on_each_member's_sign": {"agree": 2, "disagree": 0, "too_close_to_tell": 1}, "on_each_pair's_order": {"agree": 3, "disagree": 0}, "mean_difference": -0.03, "mean_absolute_difference_as_percent_of_the_mean_size": 11.0, "mean_absolute_difference_in_changes_between_members_as_percent_of_their_mean_size": 6.3}, "RPBE against r²SCAN+rVV10": {"on_each_member's_sign": {"agree": 1, "disagree": 1, "too_close_to_tell": 1}, "on_each_pair's_order": {"agree": 3, "disagree": 0}, "mean_difference": 0.527, "mean_absolute_difference_as_percent_of_the_mean_size": 192.7, "mean_absolute_difference_in_changes_between_members_as_percent_of_their_mean_size": 19.0}}}]}